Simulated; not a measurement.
{"formula": "MgHf2O5", "space_group": "Cmcm", "property": "point defect", "of": {"defect": "interstitial O"}, "method": {"name": "HSE06 supercell at one k-point, with the atoms held where r²SCAN left them after a search in PBEsol, and corrected for its size", "program": "VASP 6.6.1, with our DFT code for the band gap and the permittivities, and pydefect 0.10.1 for the correction", "known_error": "This sort of defect wasn't checked systematically, but donors' levels deeper than 0.1 eV were 0.3 eV from measured ones on average, and anion vacancies' 0.5 eV."}, "notes": ["Charges from +2 to −2 were calculated, in a supercell of 80 atoms whose images lie 10.3 Å apart. There, at one mean-value k-point, away from Γ, VASP relaxed 17 defect structures with PBEsol, and then, with r²SCAN, the best at each charge that the defect held. A relaxation stops, often at its first step in the second functional, once it is predicted to gain under 4 meV more in the first or 8 meV in the second, and that gain is counted. One that runs out of steps may have up to 50 meV left. The size correction (after Kumagai and Oba) uses a static permittivity of 11.0 to 13.0 by axis.", "Each charge's spin was chosen at a k-point that splits degenerate levels, and in PBEsol unless another came close there, so a higher one may be the true one. Only its likeliest places were calculated, so a lower one may have been missed. Only the nearest neighbours are listed, so longer bonds may be left out.", "The remaining notes are on the crystal's structure and ground state.", "The gap in r²SCAN is typically 20 to 30% too narrow, by our tests."], "caution": "Some of these results are doubtful; see the notes after them.", "structure": {"cell": {"a": 3.953, "b": 10.297, "c": 10.407}, "sites": [["Mg", "4c", 0, 0.1854, 0.25], ["Hf", "8f", 0, 0.1369, 0.5684], ["O", "4c", 0, 0.7717, 0.25], ["O", "8f", 0, 0.0491, 0.1136], ["O", "8f", 0, 0.3063, 0.0672]], "relaxed_in": "r²SCAN", "starting_structure": "a guess, made by putting other elements into another crystal's structure, and relaxing or resizing it with learned potentials"}, "values": {"host_band_gap_eV": 6.45, "stable_charges": [2, 1, 0, -1, -2], "transition_levels": [{"charges": "+2/+1", "above_valence_band_eV": 0.72, "below_conduction_band_eV": 5.73}, {"charges": "+1/0", "above_valence_band_eV": 0.77, "below_conduction_band_eV": 5.69}, {"charges": "0/-1", "above_valence_band_eV": 3.32, "below_conduction_band_eV": 3.13}, {"charges": "-1/-2", "above_valence_band_eV": 3.71, "below_conduction_band_eV": 2.74}]}, "ground_state": {"method": "r²SCAN", "program": "our DFT code", "energy_above_hull_meV_per_atom": 42, "magnetic_order": "none"}, "notes_on_the_results": {"notes": ["VASP then ran HSE06 on five of the defect's structures and on the perfect cell, with the atoms held. Those are the states that were stable in r²SCAN or might become so, and the hybrid hasn't tested any other charge. The valence-band top is the perfect cell's highest level, moved by r²SCAN's step from its k-point to the true top, and the gap of 6.5 eV is HSE06's by our DFT code. These values leave out spin–orbit coupling, which hardly changes the ground state's gap.", "As the Fermi level rises through the gap, the defect's charge goes from +2 to +1, then 0, then −1, then −2. (+2/+1) lies 0.72 eV above the valence-band top and 5.73 eV below the conduction-band bottom. (+1/0) lies 0.77 eV above the valence-band top and 5.69 eV below the conduction-band bottom. (0/−1) lies 3.32 eV above the valence-band top and 3.13 eV below the conduction-band bottom. (−1/−2) lies 3.71 eV above the valence-band top and 2.74 eV below the conduction-band bottom.", "Counting from the valence-band top, the study from r²SCAN's energies, in the same gap, has (+2/+1) at 0.50 eV; (+1/0) at 0.77 eV; (0/−1) at 3.09 eV; (−1/−2) at 3.66 eV.", "At a charge of −2, it has 2 Hf at 2.08 Å, 1 Mg at 2.09 Å and 3 O at 2.31 to 2.52 Å, and one O atom has moved 1.0 Å away from it. At a charge of −1, with one unpaired electron and 91% of the atoms' spin on two O, it has 1 O at 2.04 Å, 2 Hf at 2.09 to 2.19 Å and 1 Mg at 2.14 Å, and one O atom has moved 1.0 Å away from it. At a charge of 0, it has 1 O at 1.53 Å, and one O atom has moved 0.8 Å away from it. At a charge of +1, with one unpaired electron and 86% of the atoms' spin on two O, it has 1 O at 1.39 Å, and one O atom has moved 0.7 Å away from it. At a charge of +2, it has 2 O at 1.49 Å.", "At a charge of +1, HSE06 leaves a force of 1.6 eV/Å, net of any in the perfect cell, on an atom, so that state might gain up to some tenths of an eV by relaxing.", "The charge +1 is stable by only 0.03 eV, which is within this method's error, so it may not be stable at all. In the study in r²SCAN, the last hole at a charge of +2 and +1 is bound hardly more deeply, if at all, than one that traps itself in the perfect crystal, which gains 0.79 eV with its self-interaction avoided. So it may belong or pass to the host, and those charges may not be stable. HSE06 often makes so wide a gap too narrow, by a few tenths of an eV or, in the widest, by over 2 eV, so levels may lie further from one edge or both than is given, and one just inside the true gap may be missed."]}, "run_times": {"this_property": ["Our DFT code, r²SCAN single point (16 atoms, 48 k-points): 11 s on 4 vCPUs (AMD EPYC).", "Our DFT code, HSE06 single point with band energies (16 atoms, 24 k-points, bands at 2 k-points): 48 s on 16 vCPUs (AMD EPYC).", "Our DFT code, r²SCAN single point with band energies (16 atoms, 96 k-points, bands at 4 k-points): 11 s on 4 vCPUs (AMD EPYC).", "Our DFT code, r²SCAN DFPT Γ-point phonons, permittivity and Born charges with their ground state (16 atoms, 48 k-points, further k-points of its own for the field's response): 34 s on 16 vCPUs (AMD EPYC).", "pydefect, finite-size charge corrections, 20 runs: 2 to 4 s each on 4 vCPUs (AMD EPYC), summing to 58 s.", "Its runs, timed or not, include those on the perfect crystal, and the semilocal search for the defect's structures."]}}